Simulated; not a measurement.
{"formula": "RbF", "space_group": "Fm-3m", "property": "band gap", "method": {"name": "HSE06, without phonons or spin–orbit coupling, but for the values that name the coupling", "program": "dft"}, "structure": {"cell": {"a": 5.635}, "sites": [["Rb", "4a", 0, 0, 0], ["F", "4b", 0.5, 0.5, 0.5]], "relaxed_in": "r²SCAN", "starting_structure": "a measured one from the Crystallography Open Database"}, "values": {"band_gap_eV": 7.64, "gap_type": "indirect", "valence_top_at": "X", "conduction_bottom_at": "Γ", "least_direct_gap_eV": 7.78, "least_direct_gap_at": "Γ", "band_gap_with_spin_orbit_eV": 7.64}, "measured": ["The measured band gap is 10.3 eV, at an unstated temperature, taken here to be of the form with space group Fm-3m (quoted by Aguado et al., arXiv:cond-mat/9809176, 1998).", "The measured optical gap is 9.5 eV, at an unstated temperature, from the lowest absorption peak, taken here to be of the form with space group Fm-3m (quoted by Onishi and Fu, arXiv:2406.06783, 2024).", "A measured gap includes the effects of vibrations and of spin–orbit coupling, which usually narrow it, and an optical one is lower again by the exciton's binding. Where the gap is indirect, a value that isn't said to be direct or indirect may be the lowest direct gap.", "A measured optical gap includes the effect of vibrations, which usually narrow it, by as much as 1 eV in the widest gaps. The exciton's binding lowers it too, and only some calculations include that. It can lie above a calculated one where the gap is indirect or forbidden, or where it is read from a Tauc plot, which depends on the kind of transition that is assumed.", "Measured: band gap 10.3 eV.", "Measured: band gap 10.3 eV (NaCl structure).", "Measured: band gap 10.3 eV (rock salt, mostly low-temperature values)."], "ground_state": {"method": "r²SCAN", "program": "dft", "energy_above_hull_meV_per_atom": 0, "band_gap_eV": 6.37, "magnetic_order": "none"}, "notes_on_the_results": {"notes": ["Spin–orbit coupling doesn't change the gap in r²SCAN on this structure, and so is taken not to change HSE06's."], "on_the_method": {"known_error": "In our tests on 19 halides to which it gave over 6 eV, HSE06 was 2 eV narrower than the measured gap on average."}}, "run_times": {"this_property": ["HSE06 single point with band energies (2 atoms, 5×5×5 k-mesh, bands at 3 k-points): 5 s on 16 vCPUs (AMD EPYC).", "r²SCAN+SOC single point with band energies (2 atoms, 6×6×6 k-mesh, with a search for the band edges over many further k-points): 5 s on 4 vCPUs (AMD EPYC).", "Together these used 1.7 vCPU-minutes.", "Of these, the runs added for a study of the band edges with spin–orbit coupling (methods run: r²SCAN+SOC) used 20 vCPU-seconds.", "A calculation may also rest on runs that weren't added for it."]}}